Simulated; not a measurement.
{"formula": "Ti2Fe2Ru2GaAl", "space_group": "P-4m2", "property": "orbital make-up of the electronic states", "method": {"name": "r²SCAN, with Löwdin's projections of the states", "program": "our DFT code", "known_error": "In our tests on 61 crystals, our DFT code and VASP agreed within 0.05 eV on a centre and 1 point on a share nine times in ten, but another choice of orbitals often changes a share by 10 to 60% of itself, and typically moves a centre by 0.1 eV, or by 0.3 for an early metal's d and 0.7 for a metal's p."}, "notes": ["Our DFT code projects the states on free atoms' orbitals, made orthogonal by Löwdin's method, and our own script averages over energy, so counts and shares are approximate.", "A shell's centre is the mean energy of the middle 80% of its filled states, over all its element's atoms, and its marks are the means around their 10% and 90% points. Its count includes its share of the bonds, so a formally empty shell has one too.", "Energies are from the Fermi level, and states are counted down to −12 eV, or −17 for Ti 3d, Ga 4s, Ga 4p and Al 3p. A shell may have gaps between its marks, so its centre is a mean and needn't be a level. Weight in a distant band can pull a mark far out, and the centre too.", "Densities of states are of both spins, and are converged to about 5%, except beside narrow peaks and in dips. Those at the Fermi level are averaged over about 0.1 eV, so beside a steep edge they take in its tail.", "The rest of the states lies in shells that aren't named, such as most elements' outer s, or in no orbital, as between the atoms. Most metals' empty p shells aren't projected on, so their neighbours' counts and shares take in part of that weight.", "The remaining notes are on the crystal's structure and ground state.", "r²SCAN puts the magnetic metals Cr, Fe and Co too low in energy beside many of their compounds, so one that has been made can seem unstable, most of all where that element is among its competing phases.", "r²SCAN can give a metal moments that are too large, or that the real one lacks, and can choose the wrong order."], "structure": {"cell": {"a": 4.249, "c": 5.933}, "sites": [["Ti", "1a", 0, 0, 0], ["Ti", "1c", 0.5, 0.5, 0.5], ["Fe", "2g", 0, 0.5, 0.251], ["Ru", "2g", 0, 0.5, 0.7456], ["Ga", "1b", 0.5, 0.5, 0], ["Al", "1d", 0, 0, 0.5]], "relaxed_in": "r²SCAN", "starting_structure": "a calculated one from the Open Quantum Materials Database"}, "values": {"filled_shells": {"Ti 3d": {"electrons_per_atom": 2.8, "centre_eV": -2.29, "lower_mark_eV": -4.8, "upper_mark_eV": -0.7}, "Fe 3d": {"electrons_per_atom": 6.8, "centre_eV": -2.2, "lower_mark_eV": -3.9, "upper_mark_eV": -0.6}, "Ru 4d": {"electrons_per_atom": 7.5, "centre_eV": -2.68, "lower_mark_eV": -4.6, "upper_mark_eV": -1.2}, "Ga 4s": {"electrons_per_atom": 1.2, "centre_eV": -7.53, "lower_mark_eV": -8.9, "upper_mark_eV": -2.8}, "Ga 4p": {"electrons_per_atom": 2.6, "centre_eV": -3.5, "lower_mark_eV": -5.6, "upper_mark_eV": -0.9}, "Al 3p": {"electrons_per_atom": 2.4, "centre_eV": -3.39, "lower_mark_eV": -5.5, "upper_mark_eV": -0.9}}, "states_at_the_fermi_level_per_eV_per_atom": 0.28, "mean_states_per_eV_per_atom_in_ranges_from_the_fermi_level": {"−1.5 to 0 eV": 0.79, "−0.3 to 0 eV": 0.25, "0 to 0.3 eV": 0.58, "0 to 1.5 eV": 0.52}, "shares_at_the_fermi_level_percent": {"Fe 3d": 57, "Ti 3d": 15, "Ru 4d": 15, "Al 3p": 2, "Ga 4p": 2, "the rest": 7}, "states_at_the_fermi_level_per_eV_per_atom_of_its_element": {"Ti 3d": 0.18, "Fe 3d": 0.65, "Ru 4d": 0.18, "Ga 4s": 0.006, "Ga 4p": 0.049, "Al 3p": 0.055}}, "ground_state": {"method": "r²SCAN", "program": "our DFT code", "energy_above_hull_meV_per_atom": 80, "magnetic_order": "antiferromagnetic"}, "notes_on_the_results": {"notes": ["Within 1.5 eV of the Fermi level the density of states, per eV and atom and averaged over about 0.1 eV, is highest (1.38) at +0.80 eV. It stays above half of that from +0.63 to +0.97 eV. Within 1.5 eV of the Fermi level it is lowest (0.039) at +1.20 eV."]}, "run_times": {"this_property": ["Our DFT code, r²SCAN single point with density of states (32 atoms, 6×6×6 k-mesh, 11×11×11 k-mesh for the density of states, spin-polarised): 8.3 min on 16 vCPUs (AMD EPYC)."]}}